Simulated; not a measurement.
{"formula": "CrRh3Zn2", "space_group": "Cmmm", "property": "orbital make-up of the electronic states", "method": {"name": "r²SCAN, with Löwdin's projections of the states", "program": "our DFT code", "known_error": "In our tests on 61 crystals, our DFT code and VASP agreed within 0.05 eV on a centre and 1 point on a share nine times in ten, but another choice of orbitals often changes a share by 10 to 60% of itself, and typically moves a centre by 0.1 eV, or by 0.3 for an early metal's d and 0.7 for a metal's p."}, "notes": ["Our DFT code projects the states on free atoms' orbitals, made orthogonal by Löwdin's method, and our own script averages over energy, so counts and shares are approximate.", "A shell's centre is the mean energy of the middle 80% of its filled states, over all its element's atoms, and its marks are the means around their 10% and 90% points. Its count includes its share of the bonds, so a formally empty shell has one too.", "In our tests against measurement (in arXiv:1505.05245 and arXiv:2007.11150), r²SCAN put the d states of Zn and Cd 1.6 to 3.2 eV too high.", "Energies are from the Fermi level, and states are counted down to −12 eV, or −17 for Cr 3d and Zn 3d. A shell may have gaps between its marks, so its centre is a mean and needn't be a level. Weight in a distant band can pull a mark far out, and the centre too.", "Densities of states are of both spins, and are converged to about 5%, except beside narrow peaks and in dips. Those at the Fermi level are averaged over about 0.1 eV, so beside a steep edge they take in its tail.", "The rest of the states lies in shells that aren't named, such as most elements' outer s, or in no orbital, as between the atoms. Most metals' empty p shells aren't projected on, so their neighbours' counts and shares take in part of that weight.", "The remaining notes are on the crystal's structure and ground state.", "r²SCAN can give a metal moments that are too large, or that the real one lacks, and can choose the wrong order."], "structure": {"cell": {"a": 4.219, "b": 12.65, "c": 5.997}, "sites": [["Cr", "4i", 0, 0.1648, 0], ["Rh", "4k", 0, 0, 0.2494], ["Rh", "8n", 0, 0.3321, 0.2475], ["Zn", "2b", 0.5, 0, 0], ["Zn", "2c", 0.5, 0, 0.5], ["Zn", "4j", 0, 0.167, 0.5]], "relaxed_in": "r²SCAN", "starting_structure": "a guess, made by putting other elements into another crystal's structure, and relaxing or resizing it with learned potentials"}, "values": {"filled_shells": {"Cr 3d": {"electrons_per_atom": 4.8, "centre_eV": -2.22, "lower_mark_eV": -4.4, "upper_mark_eV": -0.5}, "Rh 4d": {"electrons_per_atom": 8.5, "centre_eV": -2.51, "lower_mark_eV": -4.9, "upper_mark_eV": -0.9}, "Zn 3d": {"electrons_per_atom": 10.0, "centre_eV": -6.92, "lower_mark_eV": -7.3, "upper_mark_eV": -5.9}}, "states_at_the_fermi_level_per_eV_per_atom": 0.32, "mean_states_per_eV_per_atom_in_ranges_from_the_fermi_level": {"−1.5 to 0 eV": 1.1, "−0.3 to 0 eV": 0.42, "0 to 0.3 eV": 0.33, "0 to 1.5 eV": 0.46}, "shares_at_the_fermi_level_percent": {"Rh 4d": 56, "Cr 3d": 19, "Zn 3d": 1, "the rest": 23}, "states_at_the_fermi_level_per_eV_per_atom_of_its_element": {"Cr 3d": 0.36, "Rh 4d": 0.36, "Zn 3d": 0.011}}, "ground_state": {"method": "r²SCAN", "program": "our DFT code", "energy_above_hull_meV_per_atom": 0, "magnetic_order": "antiferromagnetic"}, "notes_on_the_results": {"notes": ["Within 1.5 eV of the Fermi level the density of states, per eV and atom and averaged over about 0.1 eV, is highest (1.69) at −1.40 eV. Within 1.5 eV of the Fermi level it is lowest (0.31) at +0.80 eV."]}, "run_times": {"this_property": ["Our DFT code, r²SCAN single point with density of states (12 atoms, 486 k-points, 2,816-point k-mesh for the density of states, spin-polarised): 2.6 min on 16 vCPUs (AMD EPYC)."]}}